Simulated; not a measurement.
{"formula": "LaF3", "space_group": "P-3c1", "property": "band gap", "method": {"name": "HSE06, without phonons or spin–orbit coupling, but for the values that name the coupling", "program": "dft", "known_error": "In our tests on 19 halides to which it gave over 6 eV, HSE06 was 2 eV narrower than the measured gap on average."}, "notes": ["The change that spin–orbit coupling makes to the gap is from HSE06 made self-consistent with it."], "values": {"band_gap_eV": 9.78, "gap_type": "direct", "valence_top_at": "Γ", "conduction_bottom_at": "Γ", "least_direct_gap_eV": 9.78, "band_gap_with_spin_orbit_eV": 9.69, "least_direct_gap_with_spin_orbit_eV": 9.69}, "measured": ["The measured band gap is 11.2 eV, at an unstated temperature, taken here to be of the form with space group P-3c1 (quoted by Chornodolskyy et al., Materials, 2022).", "The measured optical gap is about 10.1 eV, at room temperature, from a Tauc plot of absorption, taken here to be of the form with space group P-3c1 (Cadatal-Raduban et al., “Investigation of LaF₃ as a vacuum ultraviolet emitter for scintillator and laser applications”).", "A measured gap includes the effects of vibrations and of spin–orbit coupling, which usually narrow it, and an optical one is lower again by the exciton's binding. Where the gap is indirect, a value that isn't said to be direct or indirect may be the lowest direct gap.", "A measured optical gap includes the effect of vibrations, which usually narrow it, by as much as 1 eV in the widest gaps. The exciton's binding lowers it too, and only some calculations include that. It can lie above a calculated one where the gap is indirect or forbidden, or where it is read from a Tauc plot, which depends on the kind of transition that is assumed.", "Measured: band gap 9.7 eV.", "Measured: band gap 10.0 eV (approximate)."], "structure": {"cell": {"a": 7.184, "c": 7.349}, "sites": [["La", "6f", 0.3419, 0, 0.25], ["F", "2a", 0, 0, 0.25], ["F", "4d", "1/3", "2/3", 0.1828], ["F", "12g", 0.0561, 0.3677, 0.9188]], "relaxed_in": "r²SCAN", "starting_structure": "a measured one from the Crystallography Open Database"}, "ground_state": {"method": "r²SCAN", "program": "dft", "energy_above_hull_meV_per_atom": 0, "band_gap_eV": 7.06, "magnetic_order": "none"}, "run_times": {"this_property": ["HSE06 single point (24 atoms, 18 k-points): 31 s on 16 vCPUs (AMD EPYC).", "r²SCAN+SOC single point with band energies (24 atoms, 18 k-points, with a search for the band edges): 4.0 min on 16 vCPUs (Intel Xeon).", "HSE06+SOC single point (24 atoms, 18 k-points): 23 min on 16 vCPUs (Intel Xeon).", "Together these used 7.4 vCPU-hours."]}}